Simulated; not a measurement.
{"formula": "Pd4AgZn15", "space_group": "P4/mmm", "property": "electric field gradients and quadrupole couplings", "method": {"name": "r²SCAN", "program": "dft", "known_error": "In our tests on 74 crystals, 83 quadrupole couplings of various elements lay typically 10% from the measured ones, and within 25% four times in five, though small ones can be far off."}, "caution": "Some of these results are doubtful; see the notes after them.", "structure": {"cell": {"a": 3.846, "c": 18.982}, "sites": [["Pd", "2g", 0, 0, 0.2028], ["Pd", "2g", 0, 0, 0.4002], ["Ag", "1a", 0, 0, 0], ["Zn", "1c", 0.5, 0.5, 0], ["Zn", "2e", 0, 0.5, 0.5], ["Zn", "2h", 0.5, 0.5, 0.203], ["Zn", "2h", 0.5, 0.5, 0.4015], ["Zn", "4i", 0, 0.5, 0.1041], ["Zn", "4i", 0, 0.5, 0.302]], "relaxed_in": "r²SCAN", "starting_structure": "a calculated one from the Alexandria database"}, "values": {"sites": null}, "ground_state": {"method": "r²SCAN", "program": "dft", "energy_above_hull_meV_per_atom": 29, "magnetic_order": "none"}, "notes_on_the_results": {"notes": ["The gradients are for atoms at rest. Vzz is the tensor's principal value of largest size, in 10²¹ V/m², and η its asymmetry. C_Q is the size of eQVzz/h, for ⁶⁷Zn, which has spin 5/2 and Q = +122 mb (Stone, IAEA, INDC(NDS)-0833, 2021). A site's number counts its element's sites in the structure's order. None is given as a value, since a gradient at Zn didn't settle.", "The gradient at Zn1 didn't settle, since its Vzz of about −0.14 changes by 0.30 on a coarser mesh of k-points.", "At Zn2, Vzz = +1.71 at right angles to c and η = 0.04, so ⁶⁷Zn has C_Q = 5.04 MHz and its highest NQR line at 1.51 MHz. A coarser mesh of k-points changes it by 19%.", "At Zn3, Vzz = +2.34 along c and η = 0, so ⁶⁷Zn has C_Q = 6.89 MHz and its highest NQR line at 2.07 MHz. A coarser mesh of k-points changes it by 9%.", "At Zn4, Vzz = +1.93 along c and η = 0, so ⁶⁷Zn has C_Q = 5.68 MHz and its highest NQR line at 1.70 MHz. A coarser mesh of k-points changes it by 12%.", "At Zn5, Vzz = +1.16 at right angles to c and η = 0.17, so ⁶⁷Zn has C_Q = 3.43 MHz and its highest NQR line at 1.02 MHz. A coarser mesh of k-points changes it by 21%.", "At Zn6, Vzz = +1.98 at right angles to c and η = 0.36, so ⁶⁷Zn has C_Q = 5.83 MHz and its highest NQR line at 1.71 MHz. A coarser mesh of k-points changes it by 10%.", "Vzz at other sites: Pd1 −0.18, Pd2 +0.22, Ag +1.20. Vzz at Pd and Ag is unsure, since it changes much with the k-points.", "At another element's site that isn't called unsure, a coarser mesh of k-points may change the gradient by up to a quarter, or by 0.04 × 10²¹ V/m² where it is small."]}, "run_times": {"this_property": ["r²SCAN single point with electric field gradients, 2 runs (20 atoms): 18 s (324 k-points) and 33 s (676 k-points) on 16 vCPUs (Intel Xeon)."]}}